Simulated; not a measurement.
{"formula": "CaBiO2F", "space_group": "P2_1/m", "property": "spin–orbit splittings at the band edges", "method": {"name": "r²SCAN with spin–orbit coupling", "program": "dft", "known_error": "In our tests on 11 semiconductors with no atom heavier than tellurium, r²SCAN's split-off energies were typically 5% under the measured ones (in Carrier and Wei, arXiv:cond-mat/0403409), while its gaps are usually too narrow, and its spin splittings have had only one test against measurement (Sakano et al., arXiv:1205.3005)."}, "notes": ["The bands, and so the gap, were made self-consistent with spin–orbit coupling, with no atom moved.", "The crystal has an inversion, which with time reversal keeps every level twofold, so no band's spins are split.", "Coordinates of k are in the reciprocal axes of the conventional cell.", "The remaining notes are on the crystal's structure and ground state.", "With spin–orbit coupling a gap in r²SCAN is usually too narrow, so it needn't be nearer the real one than the gap without."], "values": {"r²SCAN_gap_without_the_coupling_eV": 2.97, "r²SCAN_gap_with_the_coupling_eV": 2.85, "valence_top_at": "near k = (0, 0, 0.42)", "conduction_bottom_at": "near k = (0.5, 0.36, −0.44)", "valence_spin_splitting_meV": 0, "valence_spin_splitting_coefficient_α_eV_Å": 0, "conduction_spin_splitting_meV": 0, "conduction_spin_splitting_coefficient_α_eV_Å": 0}, "structure": {"cell": {"a": 6.124, "b": 3.955, "c": 7.905, "beta": 118.42}, "sites": [["Ca", "2e", 0.2131, 0.25, 0.4583], ["Bi", "2e", 0.2148, 0.25, 0.9563], ["O", "2e", 0.9637, 0.25, 0.0864], ["O", "2e", 1.0362, 0.25, 0.6611], ["F", "2e", 0.5271, 0.25, 0.3781]], "relaxed_in": "r²SCAN", "starting_structure": "a calculated one from the Open Quantum Materials Database"}, "ground_state": {"method": "r²SCAN", "program": "dft", "energy_above_hull_meV_per_atom": 51, "magnetic_order": "none"}, "notes_on_the_results": {"notes": ["Without the coupling, neither edge is a threefold level that lies clear of the other bands, so no split-off energy is given.", "The remaining notes are on the crystal's structure and ground state.", "Without spin–orbit coupling, a wide gap in r²SCAN of an oxide of Bi is typically within about 10% of the measured edge of absorption."]}, "run_times": {"this_property": ["r²SCAN+SOC single point with band energies (10 atoms, 48 k-points, with a search for the band edges over many further k-points): 11 s on 16 vCPUs (AMD EPYC)."]}}